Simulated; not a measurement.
{"material": "amorphous C₄₆H₃₂Si₁₂B₁₀ at 2.359 g/cm³", "nominal_atomic_percent": {"B": 10.0, "C": 46.0, "H": 32.0, "Si": 12.0}, "how_its_cells_were_made": "Learned potentials (NEPs) cooled 6 melts of about 129 atoms (starting temperature 3800 to 4000 K) at 8.5 to 560 K/ps, at the stated density. Of several coolings of each, the amorphous one of lowest energy was annealed by the learned potential PET-MAD. The amorphous ones were 6 from the NEP fitted to PBEsol. VASP, in r²SCAN+rVV10 without spin, then relaxed each glass's atoms at 0 K. Springs hindered gas molecules from forming while it was hot. The density is an input. So fast a quench leaves far more dangling bonds than a real film has, and the composition may really crystallise or unmix.", "cell": "Number 4 of 6. One cell's values scatter about the glass's.", "atoms_in_the_cell": {"B": 13, "C": 59, "H": 41, "Si": 15}, "structure": {"method": "A learned potential's quench, last relaxed in r²SCAN+rVV10 by our DFT code.", "cubic_cell_side_angstrom": 9.738, "positions_angstrom": {"B": [[8.24, 7.08, 2.01], [0.94, 6.28, 1.17], [8.03, 0.34, 7.27], [6.66, 9.12, 1.75], [4.18, 3.99, 7.63], [6.8, 8.13, 6.35], [1.9, 3.2, 7.88], [4.76, 9.23, 0.05], [1.2, 8.38, 6.77], [9.51, 7.8, 5.93], [9.64, 4.69, 2.39], [6.1, 8.84, 8.66], [1.92, 1.27, 6.44]], "C": [[0.48, 9.42, 4.02], [3.33, 3.18, 3.33], [5.36, 8.72, 6.35], [9.57, 6.29, 2.25], [6.13, 0.4, 6.12], [1.07, 1.06, 3.88], [6.82, 1.07, 3.68], [3.27, 3.03, 8.55], [4.72, 0.03, 4.32], [8.89, 5.38, 6.47], [2.44, 7.49, 7.4], [9.54, 1.94, 5.75], [9.29, 0.51, 6.33], [0.95, 0.18, 7.14], [1.3, 7.32, 9.72], [5.38, 0.79, 8.97], [5.97, 0.61, 4.78], [6.38, 5.85, 6.6], [1.68, 6.6, 8.43], [7.37, 6.44, 0.93], [9.07, 3.69, 1.34], [3.6, 0.21, 5.32], [7.13, 6.82, 5.59], [7.23, 2.54, 3.61], [3.15, 6.64, 6.29], [3.74, 6.63, 3.84], [1.23, 1.87, 5.16], [9.65, 2.28, 1.21], [6.47, 4.37, 6.19], [5.72, 3.47, 7.23], [4.57, 0.18, 2.86], [7.69, 8.36, 2.52], [5.98, 0.64, 2.44], [5.96, 6.94, 0.77], [7.07, 5.83, 7.99], [7.45, 8.69, 7.71], [0.26, 4.27, 3.85], [2.4, 0.31, 9.29], [5.02, 6.19, 1.75], [8.0, 4.15, 6.14], [8.65, 6.52, 5.5], [2.7, 7.68, 0.56], [3.51, 1.2, 6.43], [0.96, 0.12, 8.76], [4.41, 5.34, 8.69], [2.03, 5.11, 1.18], [4.29, 8.66, 5.3], [4.86, 8.33, 7.69], [3.37, 7.45, 5.0], [9.2, 9.21, 5.26], [7.95, 1.68, 8.22], [3.28, 8.78, 9.46], [6.12, 3.33, 0.51], [5.93, 8.44, 0.55], [3.49, 8.27, 8.09], [0.34, 8.5, 9.37], [0.49, 3.24, 8.41], [8.56, 5.91, 7.87], [4.78, 6.86, 3.04]], "H": [[4.28, 8.98, 2.38], [3.92, 4.07, 3.15], [6.35, 3.19, 3.66], [2.19, 4.66, 2.15], [3.09, 2.73, 2.35], [1.78, 4.29, 0.52], [5.62, 6.58, 9.56], [5.48, 5.22, 1.95], [3.3, 3.26, 9.61], [8.93, 4.19, 0.39], [2.28, 5.73, 8.64], [0.2, 5.08, 6.43], [2.7, 0.15, 4.73], [0.37, 4.01, 9.15], [7.99, 6.81, 0.1], [3.96, 2.48, 3.88], [7.58, 2.62, 2.59], [0.42, 1.68, 3.26], [5.49, 7.62, 3.32], [6.75, 6.7, 8.51], [2.63, 8.0, 1.61], [3.01, 5.87, 3.57], [9.19, 1.58, 1.9], [7.67, 0.84, 0.88], [5.06, 3.12, 0.67], [5.81, 1.54, 1.84], [3.87, 2.17, 6.07], [0.98, 2.3, 1.45], [6.63, 6.73, 4.63], [9.49, 8.75, 0.53], [1.84, 2.56, 6.85], [6.45, 3.77, 1.44], [2.38, 0.77, 0.56], [3.81, 0.91, 2.59], [1.98, 0.99, 3.28], [8.06, 3.65, 1.69], [7.44, 5.36, 0.86], [1.76, 4.48, 7.18], [6.01, 4.24, 5.2], [0.84, 6.18, 7.9], [9.04, 5.33, 8.66]], "Si": [[6.81, 1.67, 0.04], [9.0, 7.76, 8.01], [1.86, 3.51, 4.47], [6.04, 4.47, 8.78], [3.59, 5.96, 0.57], [1.49, 7.98, 4.69], [3.64, 1.3, 8.28], [8.32, 9.44, 3.71], [2.89, 4.74, 6.17], [8.63, 3.19, 4.67], [8.9, 2.94, 7.19], [6.14, 1.68, 7.41], [0.1, 6.16, 4.08], [9.67, 1.65, 9.21], [4.72, 6.39, 7.26]]}}, "density": {"method": "It's an input.", "g_per_cm3": 2.36}, "pressure": {"method": "The static pressure at that density, in r²SCAN+rVV10 by our DFT code.", "known_error": "It was within 1.5 GPa of VASP's in 19 films. It depends on the quench, and isn't a prediction of a deposited film's stress.", "gpa": 9.8}, "thermal_conductivity": {"method": "Calculated by the harmonic theory of Allen and Feldman, in r²SCAN+rVV10 without spin, by our plane-wave PAW DFT code. That relaxed the cell's atoms again at its volume, to 0.003 eV/Å, and found its force constants by perturbation theory, at 500 eV and the k-point (¼, ¼, ¼). They were interpolated to 4×4×4 wavevectors, with the long-ranged forces of the Born charges. A mode's diffusivity sums its couplings to the others by the heat flux, and we gave that sum's delta function a Gaussian's standard deviation of 2.2 meV, which is four spacings of the lower half of the modes. The modes have Bose–Einstein statistics, and the structure is frozen at every temperature. Anharmonicity, the long free paths of sound waves, any electrons' heat and a film's interfaces are left out.", "known_error": "It failed its check, and can read far too low. For 17 films of silicon nitride, silicon and carbon at room temperature, it gave a median 0.7 of the measured value, and 0.4 to 1.0 for eight in ten. It told them apart no better than one constant does. Hydrogenated silicon came out at a third of the measured value, and a bulk diamond-like carbon at under a tenth. Three carbon films read 0.8 to 1.5 at room temperature, and 0.4 to 0.9 at 100 K.", "cautions": ["Some of these results are doubtful; see the notes after them."], "at_300_k_w_per_m_k": 1.08, "along_x_y_and_z_at_300_k_w_per_m_k": [1.19, 1.13, 0.904], "by_temperature_w_per_m_k": {"100 K": 0.378, "150 K": 0.616, "200 K": 0.807, "250 K": 0.958, "300 K": 1.08, "400 K": 1.24, "500 K": 1.34, "600 K": 1.41}, "notes_on_the_results": {"cautions": ["In this cell, halving or doubling the Gaussian changes the value at 100 K by 22%."]}}, "dielectric_response": {"method": "Perturbation theory in r²SCAN+rVV10 by our DFT code, on a shifted 2×2×2 mesh, with the ions' part from the harmonic modes at Γ. One soft mode can dominate that part in a cell.", "known_error": "These weren't checked against measurements, and defect levels in a quenched cell's gap can inflate them. In 16 cells the electronic constant was a median 7% above that of a method in VASP, and the static one 11%.", "electronic_dielectric_constant": 6.29, "static_dielectric_constant": 8.72, "mean_born_charges_e": {"B": 1.37, "C": -0.87, "H": -0.03, "Si": 2.32}}, "run_times": ["r²SCAN+rVV10 relaxation, perturbation theory with a field and Allen–Feldman sums in our DFT code (128 atoms): 534 s on 16 vCPUs (AMD EPYC)."]}